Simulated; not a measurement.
{"formula": "ReBr4", "space_group": "C2/m", "property": "effective masses", "method": {"name": "r²SCAN+rVV10 without spin–orbit coupling or phonons, as the bare bands' conductivity masses, averaged over each edge's carriers at 300 K", "program": "The DFT code and BoltzTraP2 26.3.1"}, "notes": ["A carrier's mass is the harmonic mean over directions.", "The distance to the next band is the least at one k-point, among the states within 0.1 eV of the edge.", "Spin–orbit coupling on its heavy atoms can change the masses markedly.", "The moments are held in their order, which a real crystal may have lost at 300 K. Another order, even of nearly the same energy, can halve or double a heavy mass.", "Coordinates of k are in the reciprocal axes of the conventional cell.", "The remaining notes are on the crystal's structure and ground state.", "Without a U, the gap in r²SCAN+rVV10 of a compound with moments on an open d shell can be several times too narrow.", "With spin–orbit coupling a gap in r²SCAN+rVV10 is usually too narrow, so it needn't be nearer the real one than the gap without.", "The magnetic orders were compared without spin–orbit coupling, which is strong on Re, and can change which is lowest.", "r²SCAN+rVV10 can choose the wrong magnetic order, or give one to a crystal that really has none."], "caution": "Some of these results are doubtful; see the notes after them.", "values": {"electron_mass_mₑ": 3.2, "electron_masses_by_direction_mₑ": {"along b": 2.6, "at 13° from c": 3.2, "at 13° from the normal to the bc plane": 4.3}, "electron_density_of_states_mass_mₑ": 7.8, "effective_density_of_conduction_states_at_300_K_per_cm3": 5.5e+20, "conduction_bottom_at": "near k = (0.25, 0.5, 0.25)", "distance_to_the_next_conduction_band_of_its_spin_eV": 0.02, "hole_mass_mₑ": 1.4, "hole_masses_by_direction_mₑ": {"along b": 0.67, "at 7° from c": 2.2, "at 7° from the normal to the bc plane": 5.6}, "hole_density_of_states_mass_mₑ": 5.0, "effective_density_of_valence_states_at_300_K_per_cm3": 2.8e+20, "valence_top_at": "zone-boundary point k = (0, 0, 0.5)", "distance_to_the_next_valence_band_of_its_spin_eV": 0.04}, "structure": {"cell": {"a": 12.274, "b": 6.754, "c": 8.474, "beta": 130.45}, "sites": [["Re", "4g", 0, 0.2046, 0], ["Br", "4i", 0.2191, 0, 0.186], ["Br", "4i", 0.3189, 0, 0.845], ["Br", "8j", 0.0221, 0.2373, 0.3079]], "relaxed_in": "r²SCAN+rVV10", "starting_structure": "a calculated one, made by putting other elements into a structure from the Materials Project or the Crystallography Open Database and relaxing it with the learned potential PET-OMat"}, "ground_state": {"method": "r²SCAN+rVV10", "program": "dft", "energy_above_hull_meV_per_atom": 14, "magnetic_order": "antiferromagnetic"}, "notes_on_the_results": {"notes": ["The remaining notes are on the crystal's structure and ground state.", "The crystal lies 14 meV per atom above another structure of this formula, one built by analogy with a form of ReCl₄, in space group P2/c."], "on_the_method": {"known_error": "We have no test on magnets or on bands as narrow as its electrons', whose masses depend strongly on the functional, and whose real carriers often hop as small polarons."}}, "run_times": {"this_property": ["r²SCAN+rVV10 single point with band energies, 6 runs (10 atoms, 192 k-points, spin-polarised): from 21 s (bands at 2 k-points) to 57 s (bands at 320 k-points) on 16 vCPUs (Intel Xeon), summing to 4.2 min.", "BoltzTraP2, band interpolation and Boltzmann transport (10 atoms, 14 bands, 578 irreducible k-points): 14 s on 4 vCPUs (Intel Xeon).", "Together these used 68 vCPU-minutes."]}}